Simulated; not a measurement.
{"subject": "Diffusion of one Cu adatom on one layer of pseudomorphic Pd on Cu(100)", "series": ["Adatoms on one layer of pseudomorphic Pd on Cu(100), in which the adatom changes", "Cu adatoms on Cu(100), with a pseudomorphic cap beneath them, in which the cap changes"], "substrate": "The cell has Cu₆₄Pd₁₆ and one adatom, in 10.07 × 10.07 Å at 90°, and is 22.6 Å high. It was cut from the fcc crystal (a = 3.561 Å in r²SCAN+rVV10), with close-packed rows along x, and its lowest 32 atoms are held. The added element's arrangement is a chosen model, begun on the sites that continue the metal's own stacking, and wasn't compared with others, such as mixed, clustered or misfitted ones. The clean slab was relaxed in each semilocal method, also from one random shake, after which it distorted by up to 0.44 Å in r²SCAN+rVV10 (which lowers the cell by 1.28 eV). Each method keeps its own lowest structure, and the others' began from r²SCAN+rVV10's. The lowest site's slab was also relaxed without its adatom. It ended under that clean slab, by 0.29 eV in r²SCAN+rVV10 (with atoms moved by up to 1.0 Å), 0.19 eV in PBEsol (with atoms moved by up to 1.0 Å) and 0.25 eV in RPBE (with atoms moved by up to 1.1 Å). So there adsorption energies count from that reconstructed layer, which this cell's size may select, and whose arrangement the site may or may not share. The clean surface's other values, the changes from it and the names of places are of the first structure. No other reconstruction was tried, whatever the real face does.", "method": {"r²SCAN+rVV10": "Plane-wave PAW in the DFT code, with a cutoff of 450 eV (the middle of a smooth one), 3 × 3 k-points centred on Γ, Gaussian smearing of 0.15 eV extrapolated to zero, and a dipole correction. Sites and saddles were run without spin, unless a test of each found a lower magnetic state. Each site and saddle is converged to 0.03 eV/Å on DFT's own forces, and each saddle's DFT curvature along its path is negative or nearly zero, unless a doubt says otherwise. Forces had an SCF tolerance of 1e-6 eV an atom, which is looser than the default. Each energy had the default, and the program's search for lower electronic states.", "PBEsol": "Converged in the same way at its own lattice constant (+0.1%), with a cutoff of 420 eV. Its points began at r²SCAN+rVV10's, and it had no search of its own for other sites or paths.", "RPBE": "Converged in the same way at its own lattice constant (+3.2%), with a cutoff of 420 eV. Its points began at r²SCAN+rVV10's, and it had no search of its own for other sites or paths.", "search": "The learned potential PET-MAD-S v1.6.0, corrected to this case's 110 r²SCAN+rVV10 points, proposed the structures. From 10 unlike places it found 15 sites and traced 67 paths between sites, and 5 exchanges with one surface atom, of which DFT followed the lowest if it came within about 0.6 eV of the hops. Every energy here is DFT's, but which sites a saddle joins, and the stability of each point in other directions, rest on that corrected potential.", "left_out": "The energies have no zero-point or thermal part, and no spin–orbit coupling. The cell is neutral, and the surface has no defects but those named."}, "known_errors": ["No measurement on a strained, capped, alloyed or partly covered metal was compared. Against 87 measured barriers on flat faces, mostly of metals, r²SCAN+rVV10's median error is 26% (0.08 eV), more often too high than too low, which misses our mark of 20%. Between cases that share an adatom or a substrate and differ by over 0.1 eV, it has the right order in 169 of 186 pairs, with a mean error of 47% of the mean difference. The measurements have errors too, and those of different laboratories sometimes differ severalfold. On the 67 that all three have, the median errors are 25% in r²SCAN+rVV10, 26% in PBEsol and 19% in RPBE.", "Against 26 measured adsorption energies of metal atoms, nearly all on metals, r²SCAN+rVV10's median error is 26% (0.53 eV; always guessing the measured median gives 15%), and it binds too strongly in 21. That misses our mark of 10%.", "A harder search from other starts, begun on another potential, was made for 24 random cases of this sort. It changed none of 31 barriers by over 0.03 eV, and 2 more had a value in only one of the searches. Rearranged structures are only met by chance, and it met one over 0.1 eV below the usual search's lowest in 1 of those cases. In one its lowest site was 1.6 eV (20%) higher.", "In 15 random cases on flat metals, two more layers with a finer k-mesh and more vacuum changed barriers by a mean of 0.01 eV (2% of their mean size) and at most 0.03 eV, and adsorption energies by a mean of 0.04 eV (1% or less of their mean size) and at most 0.14 eV. In 1 case the larger cell gave no barrier. In one more the two cells' lowest sites were unlike structures, 2.8 eV apart.", "In 11 random cases on flat metals, a wider cell changed barriers by a mean of 0.01 eV (3% of their mean size) and at most 0.07 eV, and adsorption energies by a mean of 0.04 eV (1% of their mean size) and at most 0.11 eV. In one more the two cells' lowest sites were unlike structures, 1.1 eV apart."], "meanings": "An adsorption energy is from the clean slab and the free atom, and is negative where the atom binds. A barrier for hopping is the highest saddle on the lowest route that was found from the adatom's lowest site to a copy of it, less that site's energy. A structure counts as rearranged, and not as a site, if an atom of the slab has left its place, or if the adatom lies over 2 Å below where it would touch the slab from above (by covalent radii).", "doubts": ["Some of these results are doubtful; see the notes after them."], "energies_eV": {"adsorption energy": {"r²SCAN+rVV10": -3.367, "PBEsol": -3.398, "RPBE": -2.504}}, "not_found": ["The barrier for hopping in the easiest direction isn't given in r²SCAN+rVV10, PBEsol and RPBE, as r²SCAN+rVV10's lowest route slides a whole endless row of the surface, which only so small a cell allows. That route's top lies 0.55, 0.64 and 0.63 eV above the site.", "The barrier for exchange with a surface atom isn't given in r²SCAN+rVV10, PBEsol and RPBE, as r²SCAN+rVV10's lowest route slides a whole endless row of the surface, which only so small a cell allows. That route's top lies 1.05, 1.17 and 1.02 eV above the site.", "The energy after an exchange from the adatom's lowest site isn't given in r²SCAN+rVV10, as a structure that it uses has a whole endless row of the surface slid along, which only so small a cell allows."], "agreement_between_methods": ["The adsorption energy spans 0.894 eV among these 3 methods, or 29% of their mean size.", "They agree on the sign of each energy that more than one of them gives."], "sites_and_saddles_in_r²SCAN+rVV10": {"lowest site": {"nearest_neighbours_A": "1 Pd at 2.50, 3 Pd at 2.51", "height_over_the_clean_slab's_outermost_atom_A": 1.6, "most_displaced_atom_of_the_slab": "Pd, by 1.02 Å, with its neighbours 2 Pd at 2.52, 1 Cu at 2.55, 1 Cu at 2.56, 3 Pd at 2.70, 1 Pd at 2.71 Å", "adatom's_Bader_charge_e": 0.24, "adatom's_Hirshfeld_moment_muB": 0.0, "change_in_the_work_function_eV": -0.28, "atoms_around_the_adatom_A": "Cu 0.00 0.00 0.00; Pd 1.27 -1.34 -1.68; Pd -1.28 -1.34 -1.69; Pd -1.27 1.36 -1.69; Pd 1.28 1.35 -1.69; Cu 0.00 0.05 -3.56; Pd 0.00 -3.71 -1.41"}, "saddle of the hop, whose barrier isn't given": {"energy_over_the_lowest_site_eV": 0.549, "nearest_neighbours_A": "1 Pd at 2.41, 1 Pd at 2.42", "height_over_the_clean_slab's_outermost_atom_A": 1.87, "most_displaced_atom_of_the_slab": "Pd, by 1.05 Å, with its neighbours 2 Pd at 2.52, 1 Cu at 2.57, 1 Cu at 2.59, 2 Pd at 2.81, 1 Pd at 2.88, 1 Pd at 2.89, 1 Cu at 2.93 Å", "adatom's_Bader_charge_e": 0.24, "adatom's_Hirshfeld_moment_muB": 0.0, "change_in_the_work_function_eV": -0.39, "adatom's_rough_share_of_the_motion_along_the_path": 0.94, "atoms_around_the_adatom_A": "Cu 0.00 0.00 0.00; Pd 1.28 0.00 -2.05; Pd -1.29 0.00 -2.04; Pd 0.00 -2.46 -1.60; Pd 0.00 2.46 -1.60; Pd 2.51 -2.52 -1.74; Pd 2.51 2.52 -1.74; Pd -2.52 -2.52 -1.74; Pd -2.52 2.52 -1.74; Cu -0.01 -1.29 -3.89; Cu -0.01 1.29 -3.89"}, "saddle of the exchange, whose barrier isn't given": {"energy_over_the_lowest_site_eV": 1.054, "nearest_neighbours_A": "1 Pd at 2.35, 1 Pd at 2.42, 1 Pd at 2.43", "height_over_the_clean_slab's_outermost_atom_A": 1.47, "most_displaced_atom_of_the_slab": "Pd, by 1.70 Å, with its neighbours 1 Cu at 2.35, 2 Pd at 2.57, 2 Pd at 2.67 Å", "adatom's_Bader_charge_e": 0.23, "adatom's_Hirshfeld_moment_muB": 0.0, "adatom's_rough_share_of_the_motion_along_the_path": 0.28, "atoms_around_the_adatom_A": "Cu 0.00 0.00 0.00; Pd -2.33 0.00 -0.22; Pd 1.25 -1.28 -1.64; Pd 1.25 1.28 -1.64; Pd -1.36 -2.24 -1.31; Pd -1.36 2.24 -1.31; Cu -0.17 0.01 -3.36; Pd 3.62 0.00 -1.32"}, "end of the exchange": {"energy_over_the_lowest_site_eV": 0.41, "nearest_neighbours_A": "1 Cu at 2.40, 1 Pd at 2.47, 1 Pd at 2.48, 1 Pd at 2.53, 1 Pd at 2.55, 1 Cu at 2.56, 1 Pd at 2.59, 1 Cu at 2.62, 1 Pd at 2.72", "height_over_the_clean_slab's_outermost_atom_A": -0.11, "most_displaced_atom_of_the_slab": "Pd, by 2.13 Å, with its neighbours 1 Cu at 2.48, 2 Pd at 2.62, 1 Pd at 2.68 Å", "place": "in the place of the atom that it pushed out", "adatom's_Bader_charge_e": 0.17, "adatom's_Hirshfeld_moment_muB": 0.0, "change_in_the_work_function_eV": -0.3, "atoms_around_the_adatom_A": "Cu 0.00 0.00 0.00; Cu -0.96 -1.00 -1.95; Pd 2.43 0.46 0.13; Pd -0.85 1.34 1.90; Pd 0.66 -2.44 0.10; Pd -2.51 0.47 0.07; Cu -0.97 1.52 -1.82; Pd 0.62 2.52 0.08; Cu 1.56 -1.01 -1.85; Pd -1.85 -2.00 0.15; Cu 1.57 1.50 -1.98; Pd -1.92 3.07 0.16; Cu 0.29 0.25 -3.68; Pd 3.20 -2.03 0.11; Cu -3.48 -1.03 -1.84; Cu -0.96 -3.51 -1.83"}, "other site 1": {"energy_over_the_lowest_site_eV": 0.0, "nearest_neighbours_A": "2 Pd at 2.50, 2 Pd at 2.51", "height_over_the_clean_slab's_outermost_atom_A": 1.6, "most_displaced_atom_of_the_slab": "Pd, by 1.03 Å, with its neighbours 2 Pd at 2.52, 2 Cu at 2.56, 2 Pd at 2.70, 2 Pd at 2.71 Å", "adatom's_Bader_charge_e": 0.24, "adatom's_Hirshfeld_moment_muB": 0.0, "change_in_the_work_function_eV": -0.28, "atoms_around_the_adatom_A": "Cu 0.00 0.00 0.00; Pd 1.27 1.34 -1.68; Pd -1.28 1.34 -1.68; Pd 1.27 -1.35 -1.69; Pd -1.27 -1.36 -1.69; Cu 0.00 -0.05 -3.56; Pd 0.00 3.72 -1.41"}}, "clean_surface": {"work_function_eV": {"r²SCAN+rVV10": 5.12, "PBEsol": 5.21, "RPBE": 4.9}, "top_layer's_d_band_centre_from_the_Fermi_level_eV": {"r²SCAN+rVV10": {"Pd": -2.25}}}, "free_atom": {"moment_muB": {"r²SCAN+rVV10": 1.0, "PBEsol": 1.0, "RPBE": 1.0}}, "notes_on_the_results": {"doubts": ["At the end of the exchange an atom far from the adatom has moved by 0.6 Å, so its energy probably depends on the cell's size."]}, "run_times": ["r²SCAN+rVV10 relaxation of a bulk metal in the DFT code (1 atoms): 8 s on 8 vCPUs (AMD EPYC).", "r²SCAN+rVV10 relaxation of a clean slab (80 atoms): 421 s on 16 vCPUs (AMD EPYC).", "search for sites and paths on the learned potential PET-MAD-S v1.6.0 (81 atoms): 856 s on 8 vCPUs (AMD EPYC).", "r²SCAN+rVV10 single points that steer the search in the DFT code, 19 runs (81 atoms): 50 to 216 s each on 16 vCPUs (AMD EPYC).", "search for sites and paths on the learned potential PET-MAD-S v1.6.0, corrected to the DFT points so far, 4 runs (81 atoms): 4,797 to 7,148 s each on 8 vCPUs (AMD EPYC).", "r²SCAN+rVV10 points that settle a minimum, and its search for lower states, in the DFT code, 4 runs (81 atoms): 531 to 580 s each on 16 vCPUs (AMD EPYC).", "r²SCAN+rVV10 points that settle a saddle, and its search for lower states, in the DFT code, 9 runs (81 atoms): 637 to 831 s each on 16 vCPUs (AMD EPYC, Intel Xeon).", "search for sites and paths on the learned potential PET-MAD-S v1.6.0, corrected to the DFT points so far, 11 runs (81 atoms): 1,787 to 5,610 s each on 16 vCPUs (AMD EPYC, Intel Xeon).", "r²SCAN+rVV10 single point of a clean slab, with the search for lower states, in the DFT code (80 atoms): 377 s on 16 vCPUs (AMD EPYC).", "r²SCAN+rVV10 states of a free atom in the DFT code (1 atoms): 31 s on 8 vCPUs (AMD EPYC).", "r²SCAN+rVV10 single points for the adatom's vibrations in the DFT code, 3 runs (81 atoms): 235 to 348 s each on 16 vCPUs (AMD EPYC).", "PBEsol relaxation of a bulk metal in the DFT code (1 atoms): 7 s on 8 vCPUs (AMD EPYC).", "PBEsol relaxation of a clean slab, 2 runs (80 atoms): 18 to 252 s each on 16 vCPUs (AMD EPYC).", "PBEsol single point of a clean slab, with the search for lower states, in the DFT code (80 atoms): 348 s on 16 vCPUs (AMD EPYC).", "PBEsol states of a free atom in the DFT code (1 atoms): 11 s on 8 vCPUs (AMD EPYC).", "PBEsol points that settle a saddle, and its search for lower states, in the DFT code, 5 runs (81 atoms): 277 to 470 s each on 16 vCPUs (AMD EPYC).", "PBEsol points that settle a minimum, and its search for lower states, in the DFT code, 2 runs (81 atoms): 346 to 361 s each on 16 vCPUs (AMD EPYC).", "RPBE relaxation of a bulk metal in the DFT code (1 atoms): 6 s on 8 vCPUs (AMD EPYC).", "RPBE relaxation of a clean slab, 2 runs (80 atoms): 21 to 238 s each on 16 vCPUs (AMD EPYC).", "RPBE single point of a clean slab, with the search for lower states, in the DFT code (80 atoms): 441 s on 16 vCPUs (Intel Xeon).", "RPBE states of a free atom in the DFT code (1 atoms): 11 s on 8 vCPUs (AMD EPYC).", "RPBE points that settle a saddle, and its search for lower states, in the DFT code, 5 runs (81 atoms): 417 to 528 s each on 16 vCPUs (AMD EPYC, Intel Xeon).", "RPBE points that settle a minimum, and its search for lower states, in the DFT code, 2 runs (81 atoms): 378 to 384 s each on 16 vCPUs (AMD EPYC).", "r²SCAN+rVV10 single points that steer the search in the DFT code, 3 runs (81 atoms): 10 to 11 s each on one H100.", "r²SCAN+rVV10 points that settle a minimum, and its search for lower states, in the DFT code, 2 runs (81 atoms): 46 to 53 s each on one H100.", "r²SCAN+rVV10 points that settle a saddle, and its search for lower states, in the DFT code (81 atoms): 69 s on one H100.", "PBEsol points that settle a saddle, and its search for lower states, in the DFT code (81 atoms): 29 s on one H100.", "RPBE points that settle a saddle, and its search for lower states, in the DFT code (81 atoms): 44 s on one H100.", "r²SCAN+rVV10 relaxation of a clean slab (80 atoms): 11 s on one H100.", "r²SCAN+rVV10 single point of a clean slab, with the search for lower states, in the DFT code (80 atoms): 28 s on one H100.", "PBEsol relaxation of a clean slab (80 atoms): 11 s on one H100.", "PBEsol single point of a clean slab, with the search for lower states, in the DFT code (80 atoms): 27 s on one H100.", "RPBE relaxation of a clean slab (80 atoms): 10 s on one H100.", "RPBE single point of a clean slab, with the search for lower states, in the DFT code (80 atoms): 23 s on one H100."]}